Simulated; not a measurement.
{"formula": "ScPt2Zn2Ga2", "space_group": "R-3m", "property": "relaxed structure and formation energy", "method": {"name": "r²SCAN", "program": "dft", "known_error": "On alloys and other crystals with few anions or none in our tests, it missed measured formation enthalpies by 0.05 eV per atom and volumes by 1.5% on average. Its competing phases and elements may have used any of our builds. Put on one zero, their energies agreed within 0.13 meV per atom in nine of ten, but about one magnetic run in fifty ended in another state."}, "notes": ["A learned potential took the relaxation's first steps, and DFT finished it. No distortion of lower symmetry was looked for, except any that an order of spins or orbitals brings, so the crystal may be unstable against one.", "The values with spin–orbit coupling rest on a further run, with no atom moved. All the others leave it out.", "The hull is built from a list of measured and predicted phases of these elements, in the same method. Most of those were relaxed by a learned potential and then loosely by DFT, which in a few left the potential's cell as it was.", "In our tests the cohesive energies of 22 transition metals missed by 0.4 eV per atom on average, and a compound carries its elements' errors in proportion.", "The states at the Fermi level are averaged over about 0.1 eV.", "The formation energy is relative to hcp Sc (ferromagnetic in r²SCAN, unlike the real metal; the moments lower that metal by about 40 meV per Sc atom), fcc Pt, hcp Zn and α-Ga.", "Our list of phases has no other structure of this formula, so none was compared."], "values": {"formation_energy_eV_per_atom": -0.717, "energy_above_hull_meV_per_atom": 58, "cohesive_energy_eV_per_atom": 4.15, "band_gap_eV": 0.0, "states_at_fermi_level_per_eV_per_atom": 0.47, "unenhanced_sommerfeld_coefficient_mJ_per_K2_per_mol_of_atoms": 1.12, "density_g_per_cm3": 10.29, "volume_Å3_per_atom": 16.26, "magnetic_order": "none", "formation_energy_with_spin_orbit_eV_per_atom": -0.709, "band_gap_with_spin_orbit_eV": 0.0, "states_at_fermi_level_with_spin_orbit_per_eV_per_atom": 0.45, "dimensions_of_bonding": 3, "is_polar": false, "nearest_neighbours_Å": {"Pt–Ga": 2.52, "Pt–Zn": 2.55, "Sc–Ga": 2.76}, "neighbours": {"Sc": "2 Ga at 2.76 Å, 6 Zn at 2.79 Å and 6 Pt at 3.01 Å", "Pt": "4 Ga (1 at 2.52 and 3 at 2.75 Å), 4 Zn (3 at 2.55 and 1 at 2.87 Å) and 3 Sc at 3.01 Å", "Zn": "4 Pt (3 at 2.55 and 1 at 2.87 Å), 3 Sc at 2.79 Å and 3 Ga at 2.95 Å", "Ga": "4 Pt (1 at 2.52 and 3 at 2.75 Å), 1 Sc at 2.76 Å, 3 Ga at 2.88 Å and 3 Zn at 2.95 Å"}, "shortest_distances_of_other_pairs_Å": {"Zn–Zn": 3.5}, "lowest_mixture_of_other_formulas": [{"formula": "PtZn3", "space_group": "I4/mmm", "share_of_atoms": 0.381, "formation_energy_eV_per_atom": -0.441, "structure_is_from": "the Materials Project"}, {"formula": "ScPtGa2", "space_group": "Cmcm", "share_of_atoms": 0.381, "formation_energy_eV_per_atom": -0.954, "structure_is_by_analogy": true}, {"formula": "Sc4Pt7Ga6", "space_group": "Im-3m", "share_of_atoms": 0.202, "formation_energy_eV_per_atom": -1.093, "structure_is_from": "Alexandria"}, {"formula": "PtGa2", "space_group": "Fm-3m", "share_of_atoms": 0.036, "formation_energy_eV_per_atom": -0.63, "structure_is_from": "the Materials Project"}], "energy_above_that_mixture_meV_per_atom": 58}, "structure": {"cell": {"a": 4.356, "c": 20.785}, "sites": [["Sc", "3a", 0, 0, 0], ["Pt", "6c", 0, 0, 0.2538], ["Zn", "6c", 0, 0, 0.3919], ["Ga", "6c", 0, 0, 0.1327]], "relaxed_in": "r²SCAN", "before_relaxation": {"source": "a calculated one from the Alexandria database", "space_group": "R-3m", "cell": {"a": 4.405, "c": 20.947}, "sites": [["Sc", "3a", 0, 0, 0], ["Pt", "6c", 0, 0, 0.2543], ["Zn", "6c", 0, 0, 0.3913], ["Ga", "6c", 0, 0, 0.1329]]}}, "notes_on_the_results": {"notes": ["No lower state came from starting with parallel or opposed spins."]}, "run_times": {"relaxation_and_ground_state": ["The learned potential PET-MAD, first guess at the structure, which DFT may not use (7 atoms): 13 s on 4 vCPUs (AMD EPYC).", "r²SCAN single point, 7 runs: from 6 s (7 atoms, 256 k-points, light settings) to 18 s (14 atoms, 128 k-points, spin-polarised, light settings) on 4 vCPUs (AMD EPYC), summing to 76 s.", "r²SCAN single point, 2 runs (14 atoms, 128 k-points, spin-polarised, light settings): 11 to 15 s each on 16 vCPUs (AMD EPYC).", "r²SCAN relaxation (7 atoms, 392 k-points, 5 steps): 15 s on 4 vCPUs (AMD EPYC).", "r²SCAN relaxation (7 atoms, 864 k-points, 4 steps): 10 s on 16 vCPUs (AMD EPYC).", "r²SCAN single point with band energies (7 atoms, 500 k-points, bands at 213 k-points): 15 s on 4 vCPUs (AMD EPYC).", "r²SCAN single point with density of states (7 atoms, 196 k-points, 1,568-point k-mesh for the density of states): 10 s on 4 vCPUs (AMD EPYC).", "r²SCAN+SOC single point with density of states (7 atoms, 196 k-points, 1,568-point k-mesh for the density of states): 21 s on 16 vCPUs (AMD EPYC).", "Together these used 24 vCPU-minutes."]}}